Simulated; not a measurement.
{"formula": "AgGaS2", "space_group": "Pmn2_1", "property": "orbital make-up of the electronic states", "method": {"name": "r²SCAN, with Löwdin's projections of the states", "program": "our DFT code", "known_error": "In our tests on 61 crystals, our DFT code and VASP agreed within 0.05 eV on a centre and 1 point on a share nine times in ten, but another choice of orbitals often changes a share by 10 to 60% of itself, and typically moves a centre by 0.1 eV, or by 0.3 for an early metal's d and 0.7 for a metal's p."}, "notes": ["Our DFT code projects the states on free atoms' orbitals, made orthogonal by Löwdin's method, and our own script averages over energy, so counts and shares are approximate.", "A shell's centre is the mean energy of the middle 80% of its filled states, over all its element's atoms, and its marks are the means around their 10% and 90% points. Its count includes its share of the bonds, so a formally empty shell has one too.", "Energies are from the valence-band top, and states are counted down to −12 eV, or −17 for Ga 4s, Ga 4p and S 3p. A shell may have gaps between its marks, so its centre is a mean and needn't be a level. Weight in a distant band can pull a mark far out, and the centre too.", "The shares of the highest filled and the lowest empty state are means over any states that are degenerate with them. Those within 0.3 eV can differ, since a flatter band nearby can outweigh that state.", "The remaining notes are on the crystal's structure and ground state.", "r²SCAN puts Cu's and Ag's filled d levels too high, so such a compound's gap is typically 0.6 to 1.1 eV too narrow, and can close."], "caution": "Some of these results are doubtful; see the notes after them.", "values": {"filled_shells": {"Ag 4d": {"electrons_per_atom": 9.8, "centre_eV": -3.61, "lower_mark_eV": -4.9, "upper_mark_eV": -1.8}, "Ga 4s": {"electrons_per_atom": 1.0, "centre_eV": -8.94, "lower_mark_eV": -14.9, "upper_mark_eV": -4.9}, "Ga 4p": {"electrons_per_atom": 1.7, "centre_eV": null, "lower_mark_eV": null, "upper_mark_eV": -2.7}, "S 3p": {"electrons_per_atom": 4.7, "centre_eV": -4.07, "lower_mark_eV": -6.9, "upper_mark_eV": -1.2}}, "shares_within_0.3_eV_of_the_valence_band_top_percent": {"S 3p": 68, "Ag 4d": 26, "Ga 4p": 3, "the rest": 3}, "shares_within_0.3_eV_of_the_conduction_band_bottom_percent": {"Ga 4s": 30, "S 3p": 19, "Ga 4p": 7, "Ag 4d": 3, "the rest": 41}, "shares_of_the_highest_filled_state_percent": {"S 3p": 72, "Ag 4d": 26, "Ga 4p": 1, "the rest": 1}, "shares_of_the_lowest_empty_state_percent": {"Ga 4s": 32, "S 3p": 10, "Ga 4p": 7, "Ag 4d": 1, "the rest": 50}}, "structure": {"cell": {"a": 3.853, "b": 8.062, "c": 5.617}, "sites": [["Ag", "2a", 0, 0.1358, 0], ["Ga", "2a", 0, 0.6283, 0.0201], ["S", "2a", 0, 0.3952, 0.2711], ["S", "2a", 0, 0.8617, 0.2102]], "relaxed_in": "r²SCAN", "starting_structure": "a calculated one from the Alexandria database"}, "ground_state": {"method": "r²SCAN", "program": "our DFT code", "energy_above_hull_meV_per_atom": 109, "magnetic_order": "none"}, "notes_on_the_results": {"notes": ["Part of Ga 4p lies far down, among the s bands, which pull its lower mark down to −14.6 eV, and can pull its centre too, which comes out at −7.43 eV, so neither is given as a value.", "The rest of the states lies in shells that aren't named, such as most elements' outer s, or in no orbital, as between the atoms. At the conduction-band bottom it is so large that the named shells are a poor description. Most metals' empty p shells aren't projected on, so their neighbours' counts and shares take in part of that weight.", "The remaining notes are on the crystal's structure and ground state.", "The crystal lies 109 meV per atom above another structure of this formula, one from the Materials Project in space group I-42d."]}, "run_times": {"this_property": ["Our DFT code, r²SCAN single point with density of states (8 atoms, 160 k-points, 1,050-point k-mesh for the density of states): 21 s on 16 vCPUs (AMD EPYC)."]}}